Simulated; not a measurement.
{"material": "α-FeSi₂ on AlSb(001)", "family": "semiconductors under one contact", "design": {"semiconductor": "AlSb", "face": "(001)", "contact": "alpha-FeSi2"}, "name": "α-FeSi₂ on AlSb(001)", "semiconductor": "AlSb", "semiconductor_face": "(001)", "contact": "alpha-FeSi2", "contact_structure": "tetragonal", "contact_space_group": "P4/mmm", "spin": "none, so any magnetic order is left out", "terminating_element": null, "segregated_element": null, "method": "Periodic cells of alternating semiconductor and contact, each with two interfaces and its own orientation of the contact, which takes the strain. The learned potential PET-MAD chose each cell's endings and arrangement. Our DFT code then relaxed all but the semiconductor's middle in r²SCAN (PAW, 480 eV). A barrier joins r²SCAN's Fermi level to the bulk's HSE06 band edges through the electrostatic potential in that middle, with spin–orbit coupling in the valence edge. It and the interface energy are means of the cell's two interfaces. The interface energy is against the bulk semiconductor and the strained contact, whose strain energy is the learned potential's, at the chemical potentials given, which are in the middle of any range that is left free, and against the pure element for any added atoms. That with no reservoir has each cell at the potentials that favour it least, of those that the two crystals allow. A relaxation has settled once its forces are under 0.12 eV/Å and the next step promises under 0.03 eV, or once they are under 0.35 eV/Å and two steps have gained under 0.03 eV.", "check_against_measurements": {"summary": "The calculated electron barriers were compared with 84 published values, for cleanly laid metals and a few silicides on 16 semiconductors, and their difference between two semiconductors under one contact was 0.42 eV off (root mean square), or 0.38 eV without two partly finished cases. Diamond, SiC, GaN and ZnO were then set aside, as their barriers had been 0.6 to 1.2 eV off in separate checks of changing the contact, and on the other eleven it was 0.30 eV off, against 0.58 eV for predicting none, with barriers that were 0.16 eV too low on average, and nearly 0.4 eV on ZnS, ZnTe and CdTe. The difference between two contacts on one III–V crystal was worse than predicting none, and so was that between two nitrides or other such compounds on Si or Ge. On Ge, counting a later comparison, six of the seven contacts that were calculated under 0.35 eV measure 0.49 to 0.60. The ordered alloys, InAs, GaSb, AlSb, AlP, BP, BAs, BeTe, CdSe, the polar faces of CdS, compound contacts on any of these but Si and Ge, hole barriers, interface energies and the effect of changing the face are unchecked.", "properties": {"electron barrier": {"bar": "missed, with an error in a change of 0.42 eV, against a bar of 0.40 and 1.50 for predicting no change, once two partly finished cases are counted", "least_change_taken_as_resolved": "0.45 eV"}}, "failed": {"a barrier's change between two contacts on one III–V crystal": "an error in a change of 0.22 eV, against a bar of 0.40 and 0.17 for predicting no change", "a barrier's change between two nitrides or other such compounds on Si or Ge": "an error in a change of 0.36 eV, against a bar of 0.40 and 0.26 for predicting no change"}}, "notes": ["every interface is clean and at 0 K; the search lets the outer 3 to 4 Å of each crystal mix, which for a reactive metal can take up most or all of the contact, as that may be only 11 Å thick", "the search is short and can miss the lowest arrangement, and the barriers have no image lowering or band bending", "the k-mesh is shifted to leave out the zone's centre, so states at a band's very edge aren't sampled; a negative barrier means that the Fermi level lies in the band, and its size is rough", "VASP supplied the band edges' small steps from the k-mesh to the true extrema, and the spin–orbit shift"], "electron_barrier_eV": 0.95, "hole_barrier_eV": 0.62, "hse06_band_gap_eV": 1.57, "interface_energy_J_per_m2": 1.29, "interface_energy_with_no_reservoir_J_per_m2": 1.67, "values_are": "means over the cells", "cells_without_a_result": 0, "barrier_standard_error_eV": 0.14, "barrier_standard_error_is": "from the difference between a cell's two interfaces", "chemical_potentials_against_the_elements_eV": {"Al": -0.27, "Sb": -0.27, "Fe": -0.32, "Si": -0.16}, "cells": [{"contact_face": "(001)", "contact_strains_percent": [1.0, 1.0], "area_angstrom2": 95.5, "formula": "Al47Fe39Sb41Si67", "electron_barrier_eV": 1.01, "hole_barrier_eV": 0.56, "interface_energy_J_per_m2": 1.08, "rough_electron_barriers_at_the_semiconductors_upper_and_lower_faces_from_the_field_in_its_middle_eV": [0.96, 1.07], "k_mesh": [4, 4, 1], "largest_force_eV_per_angstrom": 0.105, "relaxation_settled": true, "thickest_mixed_layer_angstrom": 0.0, "contact_atoms": 106, "contact_atoms_over_3.6_angstrom_from_the_semiconductors": 54, "structure_from_the_learned_potential": {"lattice_angstrom": [[4.37, 8.74, 0.0], [-8.74, 4.37, 0.0], [3.261, -3.083, 39.604]], "species": ["Si", "Si", "Si", "Si", "Si", "Si", "Si", "Si", "Si", "Si", "Si", "Si", "Si", "Fe", "Fe", "Fe", "Fe", "Fe", "Fe", "Fe", "Fe", "Fe", "Fe", "Fe", "Fe", "Fe", "Si", "Si", "Si", "Si", "Si", "Si", "Si", "Si", "Al", "Al", "Al", "Al", "Al", "Al", "Sb", "Sb", "Sb", "Sb", "Sb", "Al", "Al", "Al", "Al", "Al", "Sb", "Sb", "Sb", "Sb", "Sb", "Al", "Al", "Al", "Al", "Al", "Sb", "Sb", "Sb", "Sb", "Sb", "Al", "Al", "Al", "Al", "Al", "Sb", "Sb", "Sb", "Sb", "Sb", "Al", "Al", "Al", "Al", "Al", "Sb", "Sb", "Sb", "Sb", "Sb", "Al", "Al", "Al", "Al", "Al", "Sb", "Sb", "Sb", "Sb", "Sb", "Al", "Al", "Al", "Al", "Al", "Sb", "Sb", "Sb", "Sb", "Sb", "Al", "Al", "Al", "Al", "Al", "Sb", "Sb", "Sb", "Sb", "Sb", "Sb", "Al", "Al", "Al", "Al", "Al", "Al", "Si", "Si", "Si", "Si", "Si", "Si", "Si", "Fe", "Fe", "Fe", "Fe", "Fe", "Fe", "Fe", "Fe", "Fe", "Fe", "Fe", "Fe", "Fe", "Si", "Si", "Si", "Si", "Si", "Si", "Si", "Si", "Si", "Si", "Si", "Si", "Si", "Si", "Si", "Si", "Si", "Si", "Si", "Si", "Si", "Si", "Si", "Si", "Si", "Si", "Fe", "Fe", "Fe", "Fe", "Fe", "Fe", "Fe", "Fe", "Fe", "Fe", "Fe", "Fe", "Fe", "Si", "Si", "Si", "Si", "Si", "Si", "Si", "Si", "Si", "Si", "Si", "Si", "Si"], "cartesian_positions_angstrom": [[-4.203, 7.141, -15.342], [-4.538, 9.857, -15.338], [0.824, 10.514, -15.338], [-3.875, 4.471, -15.331], [-0.804, 2.124, -15.328], [-6.551, 4.125, -15.334], [3.885, 8.162, -15.329], [1.481, 5.148, -15.308], [-1.826, 10.178, -15.306], [-6.905, 6.818, -15.301], [1.15, 7.811, -15.285], [-1.472, 7.484, -15.281], [-1.13, 4.821, -15.275], [-3.045, 8.673, -14.08], [2.38, 9.349, -14.081], [-2.36, 3.283, -14.081], [-5.72, 8.342, -14.059], [-2.704, 5.978, -14.017], [2.706, 6.64, -13.991], [-5.391, 5.63, -13.994], [-0.324, 9.032, -13.978], [-3.354, 11.37, -13.978], [-8.042, 5.287, -13.957], [-5.052, 2.974, -13.946], [0.362, 3.608, -13.916], [0.026, 6.302, -13.853], [-4.218, 7.174, -12.657], [-3.839, 4.481, -12.654], [3.845, 8.166, -12.645], [-4.523, 9.823, -12.628], [-3.519, 1.809, -12.608], [1.577, 5.126, -12.601], [-0.826, 2.083, -12.593], [-6.55, 4.116, -12.596], [-1.233, 4.768, -12.422], [1.23, 7.881, -12.418], [-1.585, 7.512, -12.42], [-1.886, 10.172, -12.392], [-6.81, 6.813, -12.238], [-2.186, 1.954, -10.562], [2.079, 4.361, -10.144], [-6.602, 4.688, -10.11], [-2.066, 8.792, -10.064], [-2.16, 4.491, -9.893], [2.135, 8.151, -9.866], [-4.364, 8.77, -8.678], [-4.332, 13.015, -8.544], [-4.457, 4.476, -8.534], [-0.016, 8.744, -8.411], [0.038, 4.379, -8.424], [-4.363, 2.258, -6.974], [-4.387, 6.644, -6.989], [-4.343, 10.865, -6.971], [-0.003, 2.125, -6.978], [-0.009, 6.553, -6.887], [2.185, 6.555, -5.408], [-2.185, 2.185, -5.408], [-2.185, 6.555, -5.408], [-2.185, 10.925, -5.408], [-6.555, 6.555, -5.408], [2.185, 8.74, -3.863], [-2.185, 4.37, -3.863], [-2.185, 8.74, -3.863], [-6.555, 4.37, -3.863], [2.185, 4.37, -3.863], [-4.37, 8.74, -2.318], [0.0, 0.0, -2.318], [0.0, 4.37, -2.318], [0.0, 8.74, -2.318], [-4.37, 4.37, -2.318], [-4.37, 10.925, -0.772], [0.0, 2.185, -0.772], [0.0, 6.555, -0.772], [-4.37, 2.185, -0.772], [-4.37, 6.555, -0.772], [-2.185, 6.555, 0.772], [-2.185, 10.925, 0.772], [-6.555, 6.555, 0.772], [2.185, 6.555, 0.772], [-2.185, 2.185, 0.772], [-2.185, 8.74, 2.318], [-6.555, 4.37, 2.318], [2.185, 4.37, 2.318], [2.185, 8.74, 2.318], [-2.185, 4.37, 2.318], [0.0, 4.37, 3.863], [0.0, 8.74, 3.863], [-4.37, 4.37, 3.863], [-4.37, 8.74, 3.863], [-4.37, 13.11, 3.863], [0.0, 6.555, 5.408], [-4.37, 2.185, 5.408], [-4.37, 6.555, 5.408], [-4.37, 10.925, 5.408], [0.0, 2.185, 5.408], [-6.55, 6.528, 6.94], [2.185, 6.463, 6.896], [-2.189, 2.282, 6.942], [-2.189, 6.608, 6.984], [-2.187, 10.876, 6.974], [2.167, 8.711, 8.265], [-6.468, 4.343, 8.479], [2.165, 4.321, 8.519], [-2.203, 4.46, 8.574], [-2.183, 8.746, 8.66], [-0.049, 0.018, 9.782], [0.179, 8.722, 10.015], [0.013, 4.446, 10.118], [-4.467, 8.638, 10.167], [-4.381, 4.252, 10.236], [-4.685, 11.036, 11.425], [-0.294, 2.11, 11.429], [-3.186, 2.051, 11.472], [0.233, 6.645, 11.682], [-4.848, 6.434, 11.721], [-1.899, 11.104, 11.79], [-6.592, 6.166, 13.942], [-1.248, 6.726, 13.947], [-4.64, 11.76, 13.998], [-1.667, 9.504, 14.005], [-0.569, 1.461, 14.019], [1.053, 9.84, 14.02], [1.769, 4.4, 14.158], [-3.965, 6.442, 14.166], [1.372, 7.058, 14.173], [-6.298, 3.385, 14.198], [-3.604, 3.708, 14.21], [-0.898, 4.089, 14.223], [-4.327, 9.141, 14.238], [2.583, 8.607, 15.454], [-7.788, 4.589, 15.46], [-2.808, 7.924, 15.49], [-2.454, 5.262, 15.516], [-5.107, 4.931, 15.53], [-0.102, 8.275, 15.52], [2.898, 5.925, 15.566], [-2.101, 2.596, 15.598], [0.602, 2.928, 15.606], [-5.454, 7.611, 15.618], [0.254, 5.591, 15.622], [-0.438, 11.006, 15.621], [-3.137, 10.644, 15.639], [-0.587, 1.363, 16.832], [-4.646, 11.861, 16.84], [1.091, 9.777, 16.843], [-1.276, 6.792, 16.852], [-6.652, 6.074, 16.862], [-1.605, 9.444, 16.86], [1.416, 7.148, 16.879], [-3.944, 6.435, 16.891], [-3.615, 3.76, 16.891], [-4.289, 9.127, 16.895], [-6.324, 3.436, 16.895], [-0.93, 4.085, 16.898], [1.766, 4.422, 16.91], [-0.591, 1.377, 19.189], [-0.936, 4.08, 19.222], [-6.32, 3.414, 19.219], [-6.649, 6.085, 19.205], [1.757, 4.413, 19.226], [1.421, 7.108, 19.21], [1.089, 9.783, 19.186], [-3.623, 3.751, 19.215], [-3.953, 6.43, 19.219], [-4.294, 9.118, 19.22], [-4.635, 11.82, 19.195], [-1.276, 6.768, 19.202], [-1.608, 9.444, 19.199], [0.583, 2.897, 20.586], [0.245, 5.592, 20.588], [-5.135, 4.92, 20.588], [-5.47, 7.605, 20.582], [-5.807, 10.298, 20.586], [2.596, 8.617, 20.574], [-2.11, 2.561, 20.57], [-2.448, 5.256, 20.595], [-2.783, 7.943, 20.591], [-3.119, 10.632, 20.58], [-7.825, 4.584, 20.594], [-0.092, 8.281, 20.575], [-0.427, 10.968, 20.568], [-0.605, 1.39, 21.945], [-0.933, 4.072, 21.942], [-6.3, 3.408, 21.947], [-6.639, 6.103, 21.974], [1.767, 4.41, 21.969], [1.424, 7.112, 21.958], [1.083, 9.794, 21.938], [-3.626, 3.736, 21.958], [-3.97, 6.436, 21.96], [-4.302, 9.115, 21.968], [-4.639, 11.81, 21.944], [-1.268, 6.778, 21.946], [-1.599, 9.461, 21.943]]}, "structure_relaxed_in_r2scan": {"lattice_angstrom": [[4.37, 8.74, 0.0], [-8.74, 4.37, 0.0], [3.265, -3.073, 39.671]], "species": ["Si", "Si", "Si", "Si", "Si", "Si", "Si", "Si", "Si", "Si", "Si", "Si", "Si", "Fe", "Fe", "Fe", "Fe", "Fe", "Fe", "Fe", "Fe", "Fe", "Fe", "Fe", "Fe", "Fe", "Si", "Si", "Si", "Si", "Si", "Si", "Si", "Si", "Al", "Al", "Al", "Al", "Al", "Al", "Sb", "Sb", "Sb", "Sb", "Sb", "Al", "Al", "Al", "Al", "Al", "Sb", "Sb", "Sb", "Sb", "Sb", "Al", "Al", "Al", "Al", "Al", "Sb", "Sb", "Sb", "Sb", "Sb", "Al", "Al", "Al", "Al", "Al", "Sb", "Sb", "Sb", "Sb", "Sb", "Al", "Al", "Al", "Al", "Al", "Sb", "Sb", "Sb", "Sb", "Sb", "Al", "Al", "Al", "Al", "Al", "Sb", "Sb", "Sb", "Sb", "Sb", "Al", "Al", "Al", "Al", "Al", "Sb", "Sb", "Sb", "Sb", "Sb", "Al", "Al", "Al", "Al", "Al", "Sb", "Sb", "Sb", "Sb", "Sb", "Sb", "Al", "Al", "Al", "Al", "Al", "Al", "Si", "Si", "Si", "Si", "Si", "Si", "Si", "Fe", "Fe", "Fe", "Fe", "Fe", "Fe", "Fe", "Fe", "Fe", "Fe", "Fe", "Fe", "Fe", "Si", "Si", "Si", "Si", "Si", "Si", "Si", "Si", "Si", "Si", "Si", "Si", "Si", "Si", "Si", "Si", "Si", "Si", "Si", "Si", "Si", "Si", "Si", "Si", "Si", "Si", "Fe", "Fe", "Fe", "Fe", "Fe", "Fe", "Fe", "Fe", "Fe", "Fe", "Fe", "Fe", "Fe", "Si", "Si", "Si", "Si", "Si", "Si", "Si", "Si", "Si", "Si", "Si", "Si", "Si"], "cartesian_positions_angstrom": [[-4.209, 7.152, -15.351], [-4.537, 9.85, -15.361], [0.825, 10.511, -15.345], [-3.881, 4.477, -15.344], [-0.804, 2.121, -15.336], [-6.55, 4.136, -15.355], [3.892, 8.169, -15.345], [1.475, 5.145, -15.329], [-1.821, 10.174, -15.326], [-6.906, 6.822, -15.312], [1.155, 7.816, -15.293], [-1.478, 7.498, -15.296], [-1.145, 4.822, -15.29], [-3.044, 8.677, -14.092], [2.384, 9.356, -14.08], [-2.363, 3.279, -14.079], [-5.724, 8.353, -14.073], [-2.714, 5.989, -14.049], [2.711, 6.638, -14.032], [-5.392, 5.636, -14.008], [-0.314, 9.026, -13.969], [-3.35, 11.366, -14.041], [-8.053, 5.296, -13.959], [-5.04, 2.965, -13.981], [0.344, 3.62, -13.932], [0.017, 6.309, -13.887], [-4.217, 7.199, -12.616], [-3.847, 4.493, -12.649], [3.861, 8.134, -12.629], [-4.518, 9.826, -12.571], [-3.525, 1.806, -12.608], [1.574, 5.124, -12.613], [-0.828, 2.078, -12.595], [-6.557, 4.104, -12.607], [-1.239, 4.764, -12.437], [1.248, 7.872, -12.433], [-1.59, 7.507, -12.422], [-1.881, 10.188, -12.412], [-6.816, 6.808, -12.245], [-2.189, 1.972, -10.572], [2.098, 4.311, -10.155], [-6.609, 4.692, -10.109], [-2.068, 8.819, -10.076], [-2.149, 4.517, -9.883], [2.11, 8.162, -9.85], [-4.355, 8.763, -8.666], [-4.346, 13.008, -8.537], [-4.453, 4.462, -8.535], [-0.027, 8.751, -8.385], [0.046, 4.367, -8.406], [-4.37, 2.263, -6.957], [-4.386, 6.63, -6.984], [-4.35, 10.862, -6.965], [0.004, 2.113, -6.962], [-0.01, 6.552, -6.877], [2.185, 6.555, -5.408], [-2.185, 2.185, -5.408], [-2.185, 6.555, -5.408], [-2.185, 10.925, -5.408], [-6.555, 6.555, -5.408], [2.185, 8.74, -3.863], [-2.185, 4.37, -3.863], [-2.185, 8.74, -3.863], [-6.555, 4.37, -3.863], [2.185, 4.37, -3.863], [-4.37, 8.74, -2.318], [0.0, 0.0, -2.318], [0.0, 4.37, -2.318], [0.0, 8.74, -2.318], [-4.37, 4.37, -2.318], [-4.37, 10.925, -0.772], [0.0, 2.185, -0.772], [0.0, 6.555, -0.772], [-4.37, 2.185, -0.772], [-4.37, 6.555, -0.772], [-2.185, 6.555, 0.772], [-2.185, 10.925, 0.772], [-6.555, 6.555, 0.772], [2.185, 6.555, 0.772], [-2.185, 2.185, 0.772], [-2.185, 8.74, 2.318], [-6.555, 4.37, 2.318], [2.185, 4.37, 2.318], [2.185, 8.74, 2.318], [-2.185, 4.37, 2.318], [0.0, 4.37, 3.863], [0.0, 8.74, 3.863], [-4.37, 4.37, 3.863], [-4.37, 8.74, 3.863], [-4.37, 13.11, 3.863], [0.0, 6.555, 5.408], [-4.37, 2.185, 5.408], [-4.37, 6.555, 5.408], [-4.37, 10.925, 5.408], [0.0, 2.185, 5.408], [-6.549, 6.533, 6.935], [2.187, 6.464, 6.891], [-2.186, 2.272, 6.938], [-2.185, 6.601, 6.979], [-2.188, 10.886, 6.971], [2.165, 8.705, 8.252], [-6.461, 4.35, 8.463], [2.173, 4.325, 8.508], [-2.198, 4.45, 8.556], [-2.188, 8.743, 8.635], [-0.046, -0.001, 9.758], [0.165, 8.721, 9.999], [0.018, 4.449, 10.098], [-4.462, 8.627, 10.161], [-4.374, 4.216, 10.217], [-4.71, 11.019, 11.408], [-0.307, 2.108, 11.396], [-3.182, 2.039, 11.453], [0.17, 6.64, 11.685], [-4.857, 6.412, 11.715], [-1.914, 11.121, 11.787], [-6.6, 6.176, 13.949], [-1.263, 6.726, 13.966], [-4.649, 11.747, 14.002], [-1.683, 9.5, 14.001], [-0.565, 1.47, 14.018], [1.054, 9.85, 14.015], [1.756, 4.4, 14.033], [-3.958, 6.442, 14.168], [1.37, 7.059, 14.173], [-6.288, 3.386, 14.194], [-3.594, 3.732, 14.184], [-0.875, 4.103, 14.156], [-4.354, 9.119, 14.194], [2.582, 8.614, 15.472], [-7.794, 4.576, 15.464], [-2.799, 7.934, 15.523], [-2.455, 5.264, 15.559], [-5.115, 4.922, 15.539], [-0.096, 8.292, 15.511], [2.888, 5.912, 15.573], [-2.098, 2.604, 15.591], [0.607, 2.928, 15.617], [-5.45, 7.606, 15.626], [0.252, 5.597, 15.62], [-0.442, 11.014, 15.614], [-3.139, 10.639, 15.625], [-0.579, 1.372, 16.841], [-4.652, 11.843, 16.84], [1.09, 9.787, 16.842], [-1.265, 6.795, 16.864], [-6.651, 6.072, 16.874], [-1.609, 9.449, 16.859], [1.409, 7.148, 16.885], [-3.944, 6.439, 16.908], [-3.616, 3.759, 16.894], [-4.294, 9.118, 16.897], [-6.328, 3.433, 16.895], [-0.927, 4.084, 16.9], [1.758, 4.416, 16.911], [-0.591, 1.384, 19.206], [-0.932, 4.087, 19.235], [-6.32, 3.42, 19.232], [-6.651, 6.091, 19.224], [1.755, 4.418, 19.24], [1.422, 7.116, 19.226], [1.087, 9.791, 19.201], [-3.623, 3.757, 19.231], [-3.955, 6.438, 19.241], [-4.294, 9.124, 19.236], [-4.633, 11.824, 19.208], [-1.27, 6.774, 19.22], [-1.609, 9.452, 19.213], [0.58, 2.902, 20.614], [0.247, 5.596, 20.611], [-5.137, 4.924, 20.613], [-5.473, 7.612, 20.605], [-5.805, 10.302, 20.607], [2.598, 8.622, 20.596], [-2.113, 2.57, 20.591], [-2.447, 5.263, 20.616], [-2.783, 7.952, 20.621], [-3.118, 10.638, 20.605], [-7.826, 4.586, 20.621], [-0.092, 8.287, 20.6], [-0.43, 10.975, 20.588], [-0.608, 1.393, 21.982], [-0.936, 4.077, 21.982], [-6.301, 3.41, 21.988], [-6.641, 6.103, 22.012], [1.768, 4.416, 22.01], [1.427, 7.113, 21.994], [1.085, 9.8, 21.974], [-3.627, 3.741, 21.999], [-3.973, 6.438, 21.996], [-4.304, 9.122, 22.009], [-4.639, 11.814, 21.984], [-1.266, 6.777, 21.979], [-1.598, 9.468, 21.982]]}}, {"contact_face": "(001)", "contact_strains_percent": [1.0, 1.0], "area_angstrom2": 95.5, "formula": "Al47Fe40Sb41Si59", "electron_barrier_eV": 1.0, "hole_barrier_eV": 0.57, "interface_energy_J_per_m2": 1.58, "rough_electron_barriers_at_the_semiconductors_upper_and_lower_faces_from_the_field_in_its_middle_eV": [0.89, 1.11], "k_mesh": [4, 4, 1], "largest_force_eV_per_angstrom": 0.086, "relaxation_settled": true, "thickest_mixed_layer_angstrom": 0.1, "contact_atoms": 99, "contact_atoms_over_3.6_angstrom_from_the_semiconductors": 49, "structure_from_the_learned_potential": {"lattice_angstrom": [[4.37, 8.74, 0.0], [-8.74, 4.37, 0.0], [2.216, -2.572, 38.066]], "species": ["Si", "Si", "Si", "Si", "Si", "Si", "Si", "Si", "Si", "Si", "Si", "Si", "Si", "Fe", "Fe", "Fe", "Fe", "Fe", "Fe", "Fe", "Fe", "Fe", "Fe", "Fe", "Fe", "Fe", "Al", "Al", "Al", "Al", "Fe", "Al", "Al", "Sb", "Sb", "Sb", "Sb", "Sb", "Al", "Al", "Al", "Al", "Al", "Sb", "Sb", "Sb", "Sb", "Sb", "Al", "Al", "Al", "Al", "Al", "Sb", "Sb", "Sb", "Sb", "Sb", "Al", "Al", "Al", "Al", "Al", "Sb", "Sb", "Sb", "Sb", "Sb", "Al", "Al", "Al", "Al", "Al", "Sb", "Sb", "Sb", "Sb", "Sb", "Al", "Al", "Al", "Al", "Al", "Sb", "Sb", "Sb", "Sb", "Sb", "Al", "Al", "Al", "Al", "Al", "Sb", "Sb", "Sb", "Sb", "Sb", "Al", "Al", "Al", "Al", "Al", "Sb", "Sb", "Sb", "Sb", "Sb", "Sb", "Al", "Al", "Al", "Al", "Al", "Al", "Si", "Si", "Si", "Si", "Si", "Si", "Si", "Fe", "Fe", "Fe", "Fe", "Fe", "Fe", "Fe", "Fe", "Fe", "Fe", "Fe", "Fe", "Fe", "Si", "Si", "Si", "Si", "Si", "Si", "Si", "Si", "Si", "Si", "Si", "Si", "Si", "Si", "Si", "Si", "Si", "Si", "Si", "Si", "Si", "Si", "Si", "Si", "Si", "Si", "Fe", "Fe", "Fe", "Fe", "Fe", "Fe", "Fe", "Fe", "Fe", "Fe", "Fe", "Fe", "Fe", "Si", "Si", "Si", "Si", "Si", "Si", "Si", "Si", "Si", "Si", "Si", "Si", "Si"], "cartesian_positions_angstrom": [[-2.257, 7.665, -13.8], [1.467, 6.694, -13.767], [0.108, 9.017, -13.751], [-3.286, 3.988, -13.723], [-1.884, 1.616, -13.728], [-3.608, 10.058, -13.723], [0.458, 2.971, -13.714], [-1.256, 11.349, -13.718], [-0.914, 5.299, -13.705], [-5.946, 8.657, -13.705], [-4.651, 6.307, -13.701], [-6.997, 5.004, -13.679], [3.828, 8.048, -13.676], [-0.403, 7.196, -12.568], [-4.084, 8.168, -12.526], [0.979, 4.849, -12.511], [-1.419, 3.451, -12.513], [-2.769, 5.854, -12.504], [-1.747, 9.476, -12.508], [-3.754, 2.096, -12.495], [-5.148, 4.454, -12.457], [1.932, 8.533, -12.462], [-5.451, 10.539, -12.464], [-3.069, 11.885, -12.373], [-0.06, 1.166, -12.341], [-6.49, 6.829, -12.312], [-4.558, 6.315, -10.945], [-3.182, 4.069, -10.952], [3.761, 7.941, -10.904], [-3.581, 10.007, -10.928], [0.02, 8.949, -10.901], [-1.095, 11.173, -10.904], [-5.842, 8.712, -10.854], [0.25, 3.37, -10.654], [1.255, 6.688, -10.664], [-2.132, 7.612, -10.614], [-6.913, 4.889, -10.486], [-2.215, 1.465, -10.449], [-4.395, 8.788, -8.635], [-0.074, 8.861, -8.602], [4.211, 8.682, -8.432], [-3.516, 4.372, -8.348], [-0.85, 4.327, -8.208], [-4.367, 2.228, -6.945], [-4.349, 6.591, -7.035], [-4.36, 10.875, -6.917], [-0.01, 2.14, -6.908], [-0.009, 6.613, -6.998], [2.185, 6.555, -5.408], [-2.185, 2.185, -5.408], [-2.185, 6.555, -5.408], [-2.185, 10.925, -5.408], [-6.555, 6.555, -5.408], [2.185, 8.74, -3.863], [-2.185, 4.37, -3.863], [-2.185, 8.74, -3.863], [-6.555, 4.37, -3.863], [2.185, 4.37, -3.863], [-4.37, 8.74, -2.318], [0.0, 0.0, -2.318], [0.0, 4.37, -2.318], [0.0, 8.74, -2.318], [-4.37, 4.37, -2.318], [-4.37, 10.925, -0.772], [0.0, 2.185, -0.772], [0.0, 6.555, -0.772], [-4.37, 2.185, -0.772], [-4.37, 6.555, -0.772], [-2.185, 6.555, 0.772], [-2.185, 10.925, 0.772], [-6.555, 6.555, 0.772], [2.185, 6.555, 0.772], [-2.185, 2.185, 0.772], [-2.185, 8.74, 2.318], [-6.555, 4.37, 2.318], [2.185, 4.37, 2.318], [2.185, 8.74, 2.318], [-2.185, 4.37, 2.318], [0.0, 4.37, 3.863], [0.0, 8.74, 3.863], [-4.37, 4.37, 3.863], [-4.37, 8.74, 3.863], [-4.37, 13.11, 3.863], [0.0, 6.555, 5.408], [-4.37, 2.185, 5.408], [-4.37, 6.555, 5.408], [-4.37, 10.925, 5.408], [0.0, 2.185, 5.408], [-6.562, 6.664, 6.971], [2.19, 6.516, 6.992], [-2.183, 2.132, 6.888], [-2.185, 6.506, 6.924], [-2.191, 10.965, 6.949], [-2.188, 8.706, 8.415], [-6.622, 4.47, 8.448], [-2.201, 4.279, 8.442], [2.224, 8.745, 8.471], [2.181, 4.4, 8.73], [-4.423, 4.36, 9.919], [-0.01, 8.68, 10.026], [-0.157, 4.272, 10.155], [-4.228, 8.683, 10.166], [-8.723, 4.371, 10.169], [-0.542, 10.953, 11.38], [-3.416, 10.912, 11.549], [-0.865, 6.504, 11.555], [-3.855, 6.371, 11.581], [0.034, 2.154, 11.823], [1.974, 7.879, 11.908], [-4.7, 2.451, 13.999], [-0.108, 5.126, 14.084], [-4.051, 12.156, 14.089], [-1.356, 7.46, 14.096], [-2.782, 9.833, 14.096], [2.312, 6.426, 14.116], [1.28, 2.744, 14.177], [-5.095, 8.511, 14.178], [-2.363, 3.799, 14.18], [-6.112, 4.741, 14.19], [-3.769, 6.127, 14.194], [-0.999, 1.431, 14.208], [1.035, 8.746, 14.229], [-2.844, 1.914, 15.488], [-5.606, 6.622, 15.532], [-0.84, 9.324, 15.531], [1.782, 4.56, 15.546], [-3.277, 7.944, 15.564], [-4.237, 4.302, 15.567], [-7.929, 5.315, 15.607], [-1.94, 5.62, 15.626], [-2.196, 11.681, 15.631], [-0.547, 3.245, 15.644], [2.842, 8.341, 15.667], [-4.591, 10.314, 15.668], [0.464, 6.968, 15.679], [-4.713, 2.412, 16.872], [-2.704, 9.807, 16.888], [-5.104, 8.472, 16.904], [-1.4, 7.495, 16.899], [-2.405, 3.76, 16.91], [-6.082, 4.781, 16.916], [-0.055, 5.122, 16.917], [2.308, 6.452, 16.922], [0.972, 8.83, 16.924], [-4.04, 12.165, 16.929], [-3.76, 6.135, 16.929], [1.308, 2.766, 16.94], [-1.043, 1.424, 16.95], [-4.063, 12.17, 19.255], [-1.05, 1.412, 19.273], [0.968, 8.819, 19.258], [-4.735, 2.413, 19.232], [-6.085, 4.774, 19.254], [1.311, 2.75, 19.269], [-0.04, 5.101, 19.249], [-2.399, 3.756, 19.252], [-3.744, 6.119, 19.26], [-5.082, 8.458, 19.249], [2.316, 6.445, 19.251], [-1.388, 7.469, 19.242], [-2.715, 9.807, 19.235], [-7.935, 5.274, 20.635], [-0.548, 3.258, 20.622], [-2.903, 1.917, 20.637], [-4.241, 4.264, 20.616], [-5.582, 6.618, 20.634], [1.812, 4.6, 20.622], [0.463, 6.962, 20.608], [-1.894, 5.614, 20.62], [-3.228, 7.968, 20.621], [-4.567, 10.317, 20.61], [2.82, 8.303, 20.622], [-0.879, 9.316, 20.624], [-2.215, 11.66, 20.614], [-4.058, 12.16, 21.998], [-1.052, 1.412, 22.008], [0.962, 8.811, 22.006], [-4.752, 2.426, 22.02], [-6.078, 4.76, 22.006], [1.305, 2.752, 22.018], [-0.045, 5.114, 21.967], [-2.407, 3.765, 22.01], [-3.734, 6.111, 22.009], [-5.067, 8.477, 21.986], [2.321, 6.459, 21.983], [-1.386, 7.474, 21.999], [-2.716, 9.826, 22.015]]}, "structure_relaxed_in_r2scan": {"lattice_angstrom": [[4.37, 8.74, 0.0], [-8.74, 4.37, 0.0], [2.222, -2.571, 38.137]], "species": ["Si", "Si", "Si", "Si", "Si", "Si", "Si", "Si", "Si", "Si", "Si", "Si", "Si", "Fe", "Fe", "Fe", "Fe", "Fe", "Fe", "Fe", "Fe", "Fe", "Fe", "Fe", "Fe", "Fe", "Al", "Al", "Al", "Al", "Fe", "Al", "Al", "Sb", "Sb", "Sb", "Sb", "Sb", "Al", "Al", "Al", "Al", "Al", "Sb", "Sb", "Sb", "Sb", "Sb", "Al", "Al", "Al", "Al", "Al", "Sb", "Sb", "Sb", "Sb", "Sb", "Al", "Al", "Al", "Al", "Al", "Sb", "Sb", "Sb", "Sb", "Sb", "Al", "Al", "Al", "Al", "Al", "Sb", "Sb", "Sb", "Sb", "Sb", "Al", "Al", "Al", "Al", "Al", "Sb", "Sb", "Sb", "Sb", "Sb", "Al", "Al", "Al", "Al", "Al", "Sb", "Sb", "Sb", "Sb", "Sb", "Al", "Al", "Al", "Al", "Al", "Sb", "Sb", "Sb", "Sb", "Sb", "Sb", "Al", "Al", "Al", "Al", "Al", "Al", "Si", "Si", "Si", "Si", "Si", "Si", "Si", "Fe", "Fe", "Fe", "Fe", "Fe", "Fe", "Fe", "Fe", "Fe", "Fe", "Fe", "Fe", "Fe", "Si", "Si", "Si", "Si", "Si", "Si", "Si", "Si", "Si", "Si", "Si", "Si", "Si", "Si", "Si", "Si", "Si", "Si", "Si", "Si", "Si", "Si", "Si", "Si", "Si", "Si", "Fe", "Fe", "Fe", "Fe", "Fe", "Fe", "Fe", "Fe", "Fe", "Fe", "Fe", "Fe", "Fe", "Si", "Si", "Si", "Si", "Si", "Si", "Si", "Si", "Si", "Si", "Si", "Si", "Si"], "cartesian_positions_angstrom": [[-2.258, 7.677, -13.818], [1.437, 6.707, -13.783], [0.092, 9.018, -13.777], [-3.293, 4.011, -13.731], [-1.893, 1.622, -13.743], [-3.619, 10.087, -13.748], [0.437, 2.984, -13.74], [-1.254, 11.357, -13.741], [-0.918, 5.292, -13.731], [-5.95, 8.665, -13.729], [-4.634, 6.327, -13.722], [-7.002, 5.014, -13.718], [3.815, 8.059, -13.69], [-0.423, 7.198, -12.557], [-4.08, 8.192, -12.547], [0.971, 4.86, -12.517], [-1.436, 3.459, -12.527], [-2.762, 5.874, -12.493], [-1.753, 9.486, -12.526], [-3.77, 2.101, -12.506], [-5.157, 4.471, -12.478], [1.913, 8.539, -12.49], [-5.47, 10.548, -12.478], [-3.074, 11.903, -12.416], [-0.051, 1.184, -12.316], [-6.497, 6.831, -12.382], [-4.576, 6.348, -10.978], [-3.215, 4.076, -10.958], [3.752, 7.952, -10.915], [-3.602, 10.035, -10.961], [0.001, 8.958, -10.902], [-1.114, 11.17, -10.906], [-5.856, 8.698, -10.87], [0.206, 3.375, -10.66], [1.266, 6.686, -10.649], [-2.162, 7.673, -10.588], [-6.92, 4.906, -10.502], [-2.24, 1.462, -10.452], [-4.389, 8.73, -8.649], [-0.107, 8.885, -8.588], [4.204, 8.662, -8.427], [-3.498, 4.396, -8.374], [-0.845, 4.314, -8.182], [-4.364, 2.253, -6.952], [-4.349, 6.577, -7.006], [-4.354, 10.839, -6.928], [-0.009, 2.117, -6.898], [-0.005, 6.621, -7.001], [2.185, 6.555, -5.408], [-2.185, 2.185, -5.408], [-2.185, 6.555, -5.408], [-2.185, 10.925, -5.408], [-6.555, 6.555, -5.408], [2.185, 8.74, -3.863], [-2.185, 4.37, -3.863], [-2.185, 8.74, -3.863], [-6.555, 4.37, -3.863], [2.185, 4.37, -3.863], [-4.37, 8.74, -2.318], [0.0, 0.0, -2.318], [0.0, 4.37, -2.318], [0.0, 8.74, -2.318], [-4.37, 4.37, -2.318], [-4.37, 10.925, -0.772], [0.0, 2.185, -0.772], [0.0, 6.555, -0.772], [-4.37, 2.185, -0.772], [-4.37, 6.555, -0.772], [-2.185, 6.555, 0.772], [-2.185, 10.925, 0.772], [-6.555, 6.555, 0.772], [2.185, 6.555, 0.772], [-2.185, 2.185, 0.772], [-2.185, 8.74, 2.318], [-6.555, 4.37, 2.318], [2.185, 4.37, 2.318], [2.185, 8.74, 2.318], [-2.185, 4.37, 2.318], [0.0, 4.37, 3.863], [0.0, 8.74, 3.863], [-4.37, 4.37, 3.863], [-4.37, 8.74, 3.863], [-4.37, 13.11, 3.863], [0.0, 6.555, 5.408], [-4.37, 2.185, 5.408], [-4.37, 6.555, 5.408], [-4.37, 10.925, 5.408], [0.0, 2.185, 5.408], [-6.561, 6.655, 6.98], [2.192, 6.528, 6.987], [-2.179, 2.134, 6.892], [-2.182, 6.501, 6.925], [-2.19, 10.962, 6.947], [-2.17, 8.705, 8.392], [-6.628, 4.456, 8.457], [-2.191, 4.275, 8.448], [2.23, 8.746, 8.464], [2.187, 4.41, 8.714], [-4.419, 4.342, 9.915], [0.006, 8.631, 10.017], [-0.135, 4.282, 10.167], [-4.216, 8.67, 10.133], [-8.733, 4.343, 10.195], [-0.535, 10.908, 11.35], [-3.401, 10.863, 11.518], [-0.94, 6.509, 11.518], [-3.896, 6.378, 11.557], [0.122, 2.15, 11.857], [2.023, 7.908, 11.936], [-4.712, 2.468, 13.992], [-0.119, 5.101, 14.078], [-4.047, 12.184, 14.065], [-1.356, 7.458, 14.082], [-2.804, 9.828, 14.089], [2.324, 6.408, 14.085], [1.283, 2.761, 14.196], [-5.1, 8.517, 14.089], [-2.37, 3.822, 14.102], [-6.139, 4.736, 14.104], [-3.756, 6.121, 14.187], [-1.005, 1.434, 14.205], [1.018, 8.756, 14.22], [-2.856, 1.922, 15.484], [-5.613, 6.621, 15.48], [-0.853, 9.319, 15.537], [1.787, 4.568, 15.565], [-3.272, 7.953, 15.569], [-4.242, 4.306, 15.559], [-7.936, 5.311, 15.634], [-1.928, 5.619, 15.641], [-2.207, 11.685, 15.634], [-0.56, 3.246, 15.654], [2.833, 8.345, 15.649], [-4.599, 10.322, 15.663], [0.473, 6.973, 15.651], [-4.728, 2.418, 16.873], [-2.722, 9.808, 16.89], [-5.104, 8.47, 16.89], [-1.392, 7.492, 16.893], [-2.418, 3.766, 16.908], [-6.078, 4.786, 16.907], [-0.047, 5.119, 16.913], [2.306, 6.45, 16.915], [0.966, 8.832, 16.913], [-4.051, 12.168, 16.925], [-3.761, 6.133, 16.921], [1.314, 2.771, 16.938], [-1.063, 1.423, 16.948], [-4.07, 12.178, 19.264], [-1.053, 1.417, 19.281], [0.964, 8.825, 19.265], [-4.742, 2.422, 19.246], [-6.086, 4.784, 19.262], [1.31, 2.757, 19.276], [-0.042, 5.11, 19.256], [-2.406, 3.765, 19.262], [-3.747, 6.125, 19.268], [-5.082, 8.465, 19.253], [2.314, 6.456, 19.258], [-1.388, 7.476, 19.25], [-2.724, 9.815, 19.248], [-7.939, 5.281, 20.65], [-0.55, 3.265, 20.635], [-2.902, 1.921, 20.651], [-4.244, 4.272, 20.633], [-5.586, 6.626, 20.649], [1.81, 4.607, 20.633], [0.462, 6.967, 20.623], [-1.892, 5.621, 20.633], [-3.233, 7.971, 20.637], [-4.572, 10.323, 20.63], [2.816, 8.307, 20.64], [-0.882, 9.321, 20.642], [-2.222, 11.668, 20.626], [-4.06, 12.165, 22.035], [-1.054, 1.418, 22.044], [0.962, 8.812, 22.036], [-4.755, 2.431, 22.046], [-6.086, 4.765, 22.038], [1.303, 2.756, 22.045], [-0.045, 5.115, 22.0], [-2.404, 3.771, 22.044], [-3.739, 6.115, 22.043], [-5.076, 8.478, 22.02], [2.316, 6.456, 22.017], [-1.389, 7.478, 22.032], [-2.722, 9.829, 22.052]]}}, {"contact_face": "(001)", "contact_strains_percent": [3.0, 3.0], "area_angstrom2": 38.2, "formula": "Al19Fe17Sb16Si26", "electron_barrier_eV": 0.84, "hole_barrier_eV": 0.73, "interface_energy_J_per_m2": 1.21, "rough_electron_barriers_at_the_semiconductors_upper_and_lower_faces_from_the_field_in_its_middle_eV": [0.44, 1.25], "k_mesh": [4, 4, 1], "largest_force_eV_per_angstrom": 0.098, "relaxation_settled": true, "thickest_mixed_layer_angstrom": 1.3, "contact_atoms": 43, "contact_atoms_over_3.6_angstrom_from_the_semiconductors": 21, "structure_from_the_learned_potential": {"lattice_angstrom": [[4.37, 4.37, 0.0], [-4.37, 4.37, 0.0], [-1.825, 1.669, 39.434]], "species": ["Si", "Si", "Si", "Si", "Si", "Fe", "Fe", "Fe", "Fe", "Fe", "Si", "Si", "Si", "Al", "Al", "Fe", "Sb", "Sb", "Al", "Al", "Sb", "Sb", "Al", "Al", "Sb", "Sb", "Al", "Al", "Sb", "Sb", "Al", "Al", "Sb", "Sb", "Al", "Al", "Sb", "Sb", "Al", "Al", "Sb", "Sb", "Al", "Al", "Sb", "Al", "Sb", "Fe", "Al", "Al", "Si", "Si", "Si", "Fe", "Fe", "Fe", "Fe", "Fe", "Si", "Si", "Si", "Si", "Si", "Si", "Si", "Si", "Si", "Si", "Fe", "Fe", "Fe", "Fe", "Fe", "Si", "Si", "Si", "Si", "Si"], "cartesian_positions_angstrom": [[0.681, 3.86, -15.249], [-1.015, 7.366, -15.246], [-0.137, 1.276, -15.231], [1.584, 6.535, -15.198], [-1.911, 4.731, -15.187], [2.45, 4.756, -14.085], [-0.169, 5.606, -13.94], [-3.674, 3.889, -13.923], [1.591, 2.166, -13.918], [-1.01, 2.983, -13.814], [0.784, 3.93, -12.585], [-1.045, 7.332, -12.572], [-0.21, 1.253, -12.556], [-1.963, 4.756, -12.366], [1.506, 6.53, -12.235], [0.17, 8.432, -11.093], [2.054, 4.557, -10.281], [-2.092, 5.17, -9.808], [-4.315, 4.276, -8.614], [0.039, 4.311, -8.439], [-0.029, 2.082, -6.98], [0.023, 6.546, -6.936], [-2.185, 2.185, -5.408], [2.185, 2.185, -5.408], [-2.185, 4.37, -3.863], [2.185, 4.37, -3.863], [0.0, 0.0, -2.318], [0.0, 4.37, -2.318], [0.0, 2.185, -0.772], [0.0, 6.555, -0.772], [2.185, 6.555, 0.772], [2.185, 2.185, 0.772], [-2.185, 4.37, 2.318], [2.185, 4.37, 2.318], [0.0, 0.0, 3.863], [0.0, 4.37, 3.863], [0.0, 2.185, 5.408], [0.0, 6.555, 5.408], [-2.174, 2.245, 6.922], [2.175, 2.129, 6.958], [2.058, 4.4, 8.375], [-2.141, 4.342, 8.594], [4.179, 4.267, 9.885], [0.178, 4.409, 10.24], [0.42, 2.018, 11.374], [-2.151, 4.477, 11.63], [0.246, 6.858, 11.854], [-0.132, 4.33, 12.671], [-1.955, 2.99, 13.951], [0.637, 2.108, 14.001], [1.534, 4.716, 14.151], [-0.188, 8.115, 14.215], [-1.135, 5.555, 14.233], [-1.121, 1.155, 15.47], [-0.217, 3.83, 15.515], [2.418, 2.928, 15.528], [-2.878, 4.686, 15.57], [0.639, 6.436, 15.687], [0.623, 2.069, 16.817], [-1.946, 2.939, 16.827], [1.531, 4.663, 16.85], [-1.116, 5.541, 16.871], [-0.252, 8.2, 16.879], [0.635, 2.058, 19.161], [-0.245, 8.18, 19.19], [-1.112, 5.544, 19.186], [-1.969, 2.923, 19.163], [1.52, 4.669, 19.178], [-1.106, 1.182, 20.535], [2.384, 2.924, 20.536], [-2.86, 4.676, 20.517], [0.641, 6.425, 20.531], [-0.232, 3.796, 20.531], [0.638, 2.047, 21.898], [-0.232, 8.185, 21.895], [-1.121, 5.546, 21.869], [-1.979, 2.94, 21.876], [1.517, 4.672, 21.873]]}, "structure_relaxed_in_r2scan": {"lattice_angstrom": [[4.37, 4.37, 0.0], [-4.37, 4.37, 0.0], [-1.816, 1.673, 39.502]], "species": ["Si", "Si", "Si", "Si", "Si", "Fe", "Fe", "Fe", "Fe", "Fe", "Si", "Si", "Si", "Al", "Al", "Fe", "Sb", "Sb", "Al", "Al", "Sb", "Sb", "Al", "Al", "Sb", "Sb", "Al", "Al", "Sb", "Sb", "Al", "Al", "Sb", "Sb", "Al", "Al", "Sb", "Sb", "Al", "Al", "Sb", "Sb", "Al", "Al", "Sb", "Al", "Sb", "Fe", "Al", "Al", "Si", "Si", "Si", "Fe", "Fe", "Fe", "Fe", "Fe", "Si", "Si", "Si", "Si", "Si", "Si", "Si", "Si", "Si", "Si", "Fe", "Fe", "Fe", "Fe", "Fe", "Si", "Si", "Si", "Si", "Si"], "cartesian_positions_angstrom": [[0.681, 3.858, -15.242], [-1.016, 7.364, -15.248], [-0.144, 1.279, -15.234], [1.592, 6.531, -15.202], [-1.9, 4.74, -15.184], [2.459, 4.744, -14.058], [-0.159, 5.618, -13.934], [-3.668, 3.892, -13.936], [1.593, 2.162, -13.901], [-0.996, 2.984, -13.82], [0.769, 3.923, -12.558], [-1.049, 7.368, -12.586], [-0.203, 1.23, -12.571], [-1.958, 4.752, -12.342], [1.523, 6.526, -12.259], [0.148, 8.428, -11.054], [2.067, 4.554, -10.268], [-2.084, 5.153, -9.76], [-4.284, 4.289, -8.557], [0.062, 4.31, -8.433], [-0.028, 2.089, -6.964], [0.021, 6.523, -6.927], [-2.185, 2.185, -5.408], [2.185, 2.185, -5.408], [-2.185, 4.37, -3.863], [2.185, 4.37, -3.863], [0.0, 0.0, -2.318], [0.0, 4.37, -2.318], [0.0, 2.185, -0.772], [0.0, 6.555, -0.772], [2.185, 6.555, 0.772], [2.185, 2.185, 0.772], [-2.185, 4.37, 2.318], [2.185, 4.37, 2.318], [0.0, 0.0, 3.863], [0.0, 4.37, 3.863], [0.0, 2.185, 5.408], [0.0, 6.555, 5.408], [-2.177, 2.236, 6.916], [2.17, 2.149, 6.948], [2.054, 4.403, 8.375], [-2.189, 4.354, 8.556], [4.168, 4.293, 9.907], [0.124, 4.421, 10.184], [0.491, 2.053, 11.32], [-2.156, 4.429, 11.645], [0.229, 6.822, 11.81], [-0.122, 4.319, 12.675], [-1.932, 2.982, 13.975], [0.652, 2.106, 14.001], [1.533, 4.709, 14.144], [-0.181, 8.118, 14.185], [-1.108, 5.555, 14.238], [-1.112, 1.137, 15.45], [-0.2, 3.83, 15.535], [2.428, 2.924, 15.501], [-2.854, 4.681, 15.556], [0.648, 6.436, 15.634], [0.64, 2.054, 16.821], [-1.943, 2.923, 16.837], [1.545, 4.676, 16.856], [-1.1, 5.543, 16.878], [-0.243, 8.191, 16.874], [0.647, 2.058, 19.184], [-0.233, 8.18, 19.208], [-1.102, 5.556, 19.208], [-1.972, 2.926, 19.188], [1.527, 4.678, 19.2], [-1.101, 1.187, 20.559], [2.395, 2.929, 20.56], [-2.853, 4.68, 20.539], [0.646, 6.43, 20.556], [-0.225, 3.804, 20.543], [0.646, 2.055, 21.938], [-0.222, 8.183, 21.937], [-1.11, 5.546, 21.918], [-1.972, 2.938, 21.918], [1.521, 4.674, 21.915]]}}], "notes_on_the_results": {"notes": ["the search could add or remove atoms at the chemical potentials given, as if from a reservoir, and the interface energy includes what that gained; had the two crystals been their only source, with pure elements left over, the same cells would give 1.67 J/m², or less if those elements reacted in turn"]}, "run_times": ["structure search with the learned potential PET-MAD, 3 runs (78 to 194 atoms): 530 to 1,324 s each on 16 vCPUs (AMD EPYC, Intel Xeon).", "r²SCAN relaxation in our DFT code, 3 runs (78 to 194 atoms): 36 to 233 s each on 16 vCPUs (AMD EPYC, Intel Xeon).", "r²SCAN single point in our DFT code (194 atoms): 801 s on 60 vCPUs (AMD EPYC).", "r²SCAN single point in our DFT code (187 atoms): 278 s on 60 vCPUs (AMD EPYC).", "r²SCAN single point in our DFT code (78 atoms): 139 s on 16 vCPUs (Intel Xeon)."]}